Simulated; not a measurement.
{"formula": "C10H10HgI2N4", "space_group": "P-1", "property": "Bader charges", "method": {"name": "r²SCAN+rVV10, with Bader's analysis of the density", "program": "our DFT code", "known_error": "In our tests on over 100 crystals, our DFT code's and VASP's mean charges of an element differed by 0.01 e in the median, and by about 0.3 e at most, in perchlorates, where our DFT code's match a calculation with all the electrons."}, "notes": ["Sites are numbered by element in the order of the structure's list, and are given only where an element's atoms differ by 0.05 e or more.", "A Bader charge is not an oxidation state: in a salt it's usually smaller, and in an alloy it also counts how the atoms share the space.", "Our own script averages the atoms' charges, and gives any maximum of the density on a bond between two like atoms of a non-metal or metalloid to those atoms.", "The values leave out spin–orbit coupling.", "The remaining notes are on the crystal's structure and ground state.", "With spin–orbit coupling a gap in r²SCAN+rVV10 is usually too narrow, so it needn't be nearer the real one than the gap without."], "caution": "The crystal's structure or ground state is in some doubt; see the notes after the results.", "values": {"mean_charges_e": {"Hg": 0.62, "C": 0.29, "N": -0.93, "H": 0.09, "I": -0.37}, "charges_of_unlike_sites_e": {"C1": -0.05, "C2": -0.03, "C3": -0.03, "C4": -0.04, "C5": -0.05, "C6": 0.37, "C7": 1.54, "C8": 0.3, "C9": 0.5, "C10": 0.42, "N1": -0.55, "N2": -0.57, "N3": -1.27, "N4": -1.32, "H1": 0.05, "H2": 0.06, "H3": 0.07, "H4": 0.1, "H5": 0.08, "H6": 0.08, "H7": 0.14, "H8": 0.08, "H9": 0.13, "H10": 0.09}, "mean_basin_volumes_Å3": {"Hg": 24.6, "C": 10.4, "N": 12.5, "H": 6.5, "I": 50.2}}, "structure": {"cell": {"a": 7.247, "b": 10.312, "c": 10.6, "alpha": 115.02, "beta": 92.2, "gamma": 100.92}, "sites": [["Hg", "2i", 0.2035, 0.1786, 0.1077], ["C", "2i", 0.0956, 0.8219, 0.4599], ["C", "2i", 0.1069, 0.8225, 0.3289], ["C", "2i", 0.12, 0.7003, 0.4789], ["C", "2i", 0.1421, 0.7023, 0.2168], ["C", "2i", 0.1553, 0.5789, 0.367], ["C", "2i", 0.1677, 0.5801, 0.236], ["C", "2i", 0.2995, 0.3483, 0.9207], ["C", "2i", 0.3497, 0.4632, 0.7543], ["C", "2i", 0.3649, 0.1375, 0.8011], ["C", "2i", 0.3903, 0.2145, 0.7212], ["N", "2i", 0.2122, 0.4565, 0.1306], ["N", "2i", 0.2521, 0.4687, 0.0201], ["N", "2i", 0.309, 0.2217, 0.924], ["N", "2i", 0.3494, 0.3469, 0.7976], ["H", "2i", 0.0683, 0.9164, 0.5477], ["H", "2i", 0.0907, 0.9178, 0.3141], ["H", "2i", 0.113, 0.7012, 0.5812], ["H", "2i", 0.153, 0.7024, 0.1153], ["H", "2i", 0.1776, 0.4837, 0.3798], ["H", "2i", 0.2179, 0.439, 0.6873], ["H", "2i", 0.3862, 0.0291, 0.7769], ["H", "2i", 0.4684, 0.4701, 0.6959], ["H", "2i", 0.4345, 0.1859, 0.6186], ["H", "2i", 0.3627, 0.5665, 0.8472], ["I", "2i", 0.1943, 0.8513, 0.9285], ["I", "2i", 0.3864, 0.2349, 0.3574]], "relaxed_in": "r²SCAN+rVV10", "starting_structure": "a measured one from the Crystallography Open Database"}, "ground_state": {"method": "r²SCAN+rVV10", "program": "our DFT code", "energy_above_hull_meV_per_atom": 260, "magnetic_order": "none"}, "notes_on_the_results": {"notes": ["The remaining notes are on the crystal's structure and ground state.", "Its volume ends 6% smaller than in the measured structure from which it began. The calculation leaves out thermal and zero-point expansion.", "In our tests on crystals of molecules, so narrow a gap in r²SCAN+rVV10 was typically 25 to 40% narrower than HSE06's, which may itself be too narrow."]}, "run_times": {"this_property": ["Our DFT code, r²SCAN+rVV10 single point with Bader charges (54 atoms, 60 k-points): 1.9 min on 16 vCPUs (Intel Xeon)."]}}